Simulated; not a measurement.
{"formula": "AuAsTe2", "space_group": "P4/mmm", "property": "band gap", "method": {"name": "HSE06, without phonons or spin–orbit coupling, but for the values that name the coupling", "program": "dft", "known_error": "In our tests HSE06 closed several narrow gaps, of up to 0.3 eV, and an optical one of 0.75 eV. A zero can also be false where the real crystal has a lower symmetry."}, "notes": ["The calculation keeps the crystal's symmetry, so it could miss a gap that needs orbitals or charges to order, or atoms to pair."], "values": {"band_gap_eV": 0.0, "band_gap_with_spin_orbit_eV": 0.0}, "structure": {"cell": {"a": 4.098, "c": 5.759}, "sites": [["Au", "1a", 0, 0, 0], ["As", "1d", 0.5, 0.5, 0.5], ["Te", "1b", 0, 0, 0.5], ["Te", "1c", 0.5, 0.5, 0]], "relaxed_in": "r²SCAN+rVV10", "starting_structure": "a calculated one from the Alexandria database"}, "ground_state": {"method": "r²SCAN+rVV10", "program": "dft", "energy_above_hull_meV_per_atom": 80, "band_gap_eV": 0.0, "band_gap_with_spin_orbit_eV": 0.0, "magnetic_order": "none"}, "notes_on_the_results": {"notes": ["When HSE06 is made self-consistent with spin–orbit coupling, there is still no gap."]}, "run_times": {"this_property": ["HSE06 single point with band energies (4 atoms, 245 k-points, bands at 9 k-points): 37 s on 16 vCPUs (Intel Xeon).", "r²SCAN+SOC single point with band energies (4 atoms, 256 k-points, with a search for the band edges over many further k-points): 20 s on 16 vCPUs (Intel Xeon).", "HSE06+SOC single point with band energies (4 atoms, 245 k-points, bands at 3 k-points): 2.2 min on 16 vCPUs (Intel Xeon).", "r²SCAN single point, 2 runs (4 atoms): 6 s (96 k-points) and 24 s (2,048 k-points) on 4 vCPUs (Intel Xeon).", "r²SCAN single point with band energies (4 atoms, 490 k-points, bands at 205 k-points): 18 s on 4 vCPUs (Intel Xeon).", "Together these used 54 vCPU-minutes."]}}